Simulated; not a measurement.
{"formula": "Mn2InCr3Se8", "space_group": "R-3m", "property": "refractive index and optical absorption", "method": {"name": "r²SCAN by independent particles, moved to HSE06's gap, without excitons, local fields, phonons or spin–orbit coupling", "program": "dft", "known_error": "We have no test on magnets, and in our tests on 54 other crystals with direct gaps over 1.2 eV, it missed the refractive index measured below the gap by 3% on average."}, "notes": ["In a magnet one shift for all transitions is crude, and those within an ion's own shell, which colour many such crystals, are missing.", "Spin–orbit coupling, which is left out, may change the gap and this spectrum.", "HSE06 can open a false gap in a magnetic chalcogenide, pnictide or intermetallic compound of V, Cr, Fe, Co or Ni that is really a metal, or make a real gap far too wide: in one of our tests three times the measured one.", "The onsets share the error of HSE06's gap. In our tests on 44 magnetic insulators of 3d metals, HSE06 missed the measured gap, mostly an edge of absorption, by 0.7 eV on average, and was usually too wide.", "Coordinates of k are in the reciprocal axes of the conventional cell.", "The remaining notes are on the crystal's structure and ground state.", "r²SCAN can choose the wrong magnetic order, or give one to a crystal that really has none."], "caution": "The crystal's structure or ground state is in some doubt; see the notes after the results.", "values": {"refractive_index_at_long_wavelengths": 2.99, "electronic_permittivity": 8.97, "refractive_index_at_589_nm": 3.77, "refractive_index_at_589_nm_by_polarisation": {"across c": 3.77, "along c": 3.76}, "birefringence_at_long_wavelengths": 0.013, "birefringence_at_589_nm": 0.016, "abbe_number": null, "onset_of_direct_absorption_at_1_per_μm_eV": 1.68, "onset_above_band_gap_eV": 0.72, "onset_of_direct_absorption_at_10_per_μm_eV": 2.02, "direct_absorption_at_589_nm_per_μm": 12, "efficiency_of_an_ideal_solar_cell_0.5_μm_thick_by_direct_absorption_percent": 14.1}, "structure": {"cell": {"a": 7.613, "c": 18.903}, "sites": [["Mn", "6c", 0, 0, 0.3738], ["In", "3a", 0, 0, 0], ["Cr", "9d", 0.5, 0, 0.5], ["Se", "6c", 0, 0, 0.239], ["Se", "18h", 0.1578, 0.8422, 0.0922]], "relaxed_in": "r²SCAN", "starting_structure": "a calculated one, made by putting other elements into a structure from the Materials Project or the Crystallography Open Database and relaxing it with the learned potential PET-OMat"}, "ground_state": {"method": "r²SCAN", "program": "dft", "energy_above_hull_meV_per_atom": 19, "magnetic_order": "ferromagnetic"}, "notes_on_the_results": {"notes": ["Every transition is moved up by 0.50 eV, which makes the least direct gap 1.49 eV, as in HSE06. The band gap in HSE06 is 0.96 eV, and without a phonon or the flip of a spin nothing is absorbed between the two.", "The transition across r²SCAN's least direct gap, at a point near k = (0, 0.44, 0.98), is forbidden or nearly so: its Kane energy 2|p|²/m is under 0.01 eV. The first transition at that point whose mean Kane energy is 1 eV or more lies 1.33 eV higher.", "Up to 8 eV, the mean ε₂, smoothed, has peaks of 7.6 at 2.4 eV and 9.5 at 4.2 eV.", "Light of 589 nm lies above the direct gap, so the index there is the real part of a complex one, which we haven't tested and which can change fast with the wavelength. The mean index doesn't rise from 656 nm to 486, where it is 3.74 and 3.36, so it has no Abbe number.", "Sunlight (AM1.5G) offers 50.3 mA/cm² above the band gap of 0.96 eV, of which a film 500 nm thick on a mirror, with no reflection at its front, absorbs 23.4 by direct transitions. With only the radiative loss of a perfect absorber with that gap, a film's efficiency would be 14.1%.", "The remaining notes are on the crystal's structure and ground state.", "The gap depends on the magnetic order: on the k-points of the final runs in r²SCAN, an order with opposed spins at +2.7 meV per Mn or Cr atom has a gap about 0.5 eV wider than the given order's.", "Without a U, the gap in r²SCAN of a compound with moments on an open d shell can be several times too narrow."]}, "run_times": {"this_property": ["HSE06 single point with band energies (14 atoms, 3×3×3 k-mesh, bands at 6 k-points, spin-polarised): 2.1 min on 16 vCPUs (Intel Xeon).", "PBEsol+U single point, 6 runs (14 atoms, 2×2×2 k-mesh, spin-polarised): 6 to 21 s each on 4 vCPUs, summing to 67 s.", "PBEsol+U search for the lowest filling of the orbitals (14 atoms, 2×2×2 k-mesh, spin-polarised, light settings): 4.4 min on 4 vCPUs (Intel Xeon 6975P-C).", "HSE06 single point with band energies (14 atoms, 3×3×3 k-mesh, bands at 6 k-points, spin-polarised): 3.2 min on 16 vCPUs (Intel Xeon).", "r²SCAN single point with independent-particle optics, 2 runs (14 atoms, 128 k-points, spin-polarised): 1.9 min (1 k-point for the optics, 46 empty bands) and 23 min (85 empty bands) on 4 vCPUs (AMD EPYC).", "Together these used 3.4 vCPU-hours."]}}